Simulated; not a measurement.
{"formula": "LiMnO4·3H2O", "space_group": "P6_3mc", "property": "large polarons", "method": {"name": "r²SCAN+rVV10, by Fröhlich's model and Feynman's solution of it, from the band masses, the Born charges and the vibrations at Γ, with the response to a field in r²SCAN", "program": "dft", "known_error": "In our tests on six simple semiconductors and halides, the electrons' coupling lay within 20% of the value that follows from measurements in five (listed by Devreese, arXiv:cond-mat/0004497) and was half of it in CuCl (whose measured phonon we took from memory), and holes, edges of d or f bands and compounds of Pb, Bi or Po weren't tested."}, "notes": ["Masses are in electron masses, at the polar phonons' energy from each band edge, and α is the Fröhlich coupling. The model leaves out short-range forces, which can trap a carrier whatever its α.", "Here k is in the reciprocal vectors of the cell that is given.", "The remaining notes are on the crystal's structure and ground state.", "The gap in r²SCAN+rVV10 is typically 20 to 30% too narrow, by our tests."], "values": {"electron_frohlich_coupling": null, "electron_polaron_binding_meV": null, "electron_polaron_mass_m_e": null, "hole_frohlich_coupling": 13.0, "hole_polaron_binding_meV": null, "hole_polaron_mass_m_e": null, "mean_longitudinal_polar_phonon_meV": 65}, "structure": {"cell": {"a": 7.6, "c": 5.236}, "sites": [["Li", "2a", 0, 0, 0], ["Mn", "2b", "1/3", "2/3", 0.2407], ["O", "2b", "1/3", "2/3", 0.9378], ["O", "6c", 0.1233, 0.8767, 0.7491], ["O", "6c", 0.4481, 0.5519, 0.3411], ["H", "12d", 0.0663, 0.3357, 0.763]], "relaxed_in": "r²SCAN+rVV10", "starting_structure": "a calculated one from the Materials Project"}, "ground_state": {"method": "r²SCAN+rVV10", "program": "dft", "energy_above_hull_meV_per_atom": 46, "magnetic_order": "none"}, "notes_on_the_results": {"notes": ["ε∞ is 2.95 and ε₀ is 6.09, and 1/ε∞ − 1/ε₀, as a mean over directions, is 0.175. The longitudinal polar modes that screen most lie between 21 and 125 meV. One mean stands for them only roughly.", "Electrons, at a point near k = (0, 0, 0.29): the conductivity mass is 11, and α uses ⟨√m⟩² = 12, over 2 bands. Summed over the polar modes, α is 9.39, and with a mean phonon of 66 meV the length √(ħ/2mω) is 2.2 Å. The polaron is bound by 807 meV, and its mass is 1200. The bands' mixing, which is left out, would make the polaron heavier. By direction and band, the masses run from about 7.4 to 26 or more, so one mass stands for them only roughly. The polaron's binding and mass are unsure, since so strongly coupled a carrier may well trap itself and hop, which a large polaron's model doesn't describe. None of these numbers for the electrons counts as a value, since in r²SCAN+rVV10 another valley at a point near k = (0.33, 0.33, 0.41), or a flat stretch of the band, lies within 0.05 eV of their edge, and the model leaves that out.", "Holes, at K: the conductivity mass is 18, and α uses ⟨√m⟩² = 23. Summed over the polar modes, α is 12.99, and with a mean phonon of 64 meV the length √(ħ/2mω) is 1.6 Å. The polaron is bound by 1320 meV, and its mass is 38000. With the band's anisotropy, the coupling is taken to add to the polaron's mass as α = 18.70 would in a round band. By direction and band, the masses run from about 4.9 to 43 or more, so one mass stands for them only roughly. The polaron's binding and mass count as no value, since so strongly coupled a carrier may well trap itself and hop, which a large polaron's model doesn't describe."]}, "run_times": {"this_property": ["r²SCAN+rVV10 finite-difference Γ-point phonons with their ground state (30 atoms, 80 k-points): 2.9 min on 16 vCPUs (Intel Xeon).", "r²SCAN DFPT permittivity and Born charges with their ground state (30 atoms, 80 k-points, further k-points of its own for the field's response): 18 s on 16 vCPUs (AMD EPYC).", "r²SCAN+rVV10 single point with band energies, 2 runs (30 atoms, 45 k-points): 9 s (bands at 42 k-points) and 10 s (bands at 57 k-points) on 16 vCPUs (Intel Xeon).", "r²SCAN+rVV10 single point with band energies, 4 runs (30 atoms, 45 k-points): from 10 s (bands at 1 k-point) to 13 s (bands at 6 k-points) on 4 vCPUs (Intel Xeon), summing to 46 s.", "Together these used 59 vCPU-minutes."]}}